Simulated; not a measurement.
{"formula": "Mg5In5Ga2", "space_group": "C2/m", "property": "surface energy and work function", "of": {"face": "(3 1 -3)", "termination": "Mg5In5Ga2, with Mg5In5Ga2 at 2.56 Å beneath it as cut"}, "method": {"name": "r²SCAN on a slab", "program": "dft", "known_error": "In our r²SCAN tests, work functions were 0.2 eV too low on average and up to 0.7 (37 faces of 16 crystals), and five elements' mean surface energies within 21% of measurement; compounds' are untested."}, "notes": ["The surface stress is rough: in our test on one face of a metal, it went from 0.8 to 1.9 N/m with the mesh and the thickness.", "The cut breaks 15.5 Mg–In (3.05 to 3.28 Å), 5.8 Mg–Ga (2.99 to 3.08 Å), 4.8 In–In (3.13 to 3.19 Å), 3.9 In–Ga (3.05 to 3.17 Å), 3.9 Mg–Mg (3.20 to 3.22 Å) and 1.0 Ga–Ga (3.23 Å) bonds per nm², for the two new faces together.", "The slab is bare and stoichiometric. A learned potential (PET-OMat) chose its cut and starting positions, from which r²SCAN relaxed it. A reconstruction may have been missed, and no other thickness was tried."], "caution": "Some of these results are doubtful; see the notes after them.", "structure": {"cell": {"a": 13.802, "b": 4.414, "c": 9.805, "beta": 117.71}, "sites": [["Mg", "2a", 0, 0, 0], ["Mg", "4i", 0.0813, 0, 0.7425], ["Mg", "4i", 0.2522, 0, 0.2667], ["In", "2d", 0, 0.5, 0.5], ["In", "4i", 0.331, 0, 0.9986], ["In", "4i", 0.4111, 0, 0.7411], ["Ga", "4i", 0.1647, 0, 0.5005]], "relaxed_in": "r²SCAN", "starting_structure": "a calculated one from the Alexandria database", "slab": {"atoms": 60, "thickness_A": 12.8, "surface_cell": {"a": 9.56, "b": 11.17, "gamma": 75.0}}}, "values": {"surface_energy_J_per_m2": 0.46, "work_function_eV": 3.8, "tensile_surface_stress_averaged_over_directions_N_per_m": 1.2, "outer_atoms_move_out_from_slab_middle_A": {"Mg": -0.06, "In": {"least": -0.01, "greatest": 0.13}, "Ga": -0.19}}, "ground_state": {"method": "r²SCAN", "program": "dft", "energy_above_hull_meV_per_atom": 62, "magnetic_order": "none"}, "notes_on_the_results": {"notes": ["The final run, on a finer mesh than the relaxation's, leaves forces of up to 0.08 eV/Å, so the moves are rough."]}, "run_times": {"this_property": ["The learned potential PET-OMat, first guess at the structure, which DFT may not use (12 atoms): 7 s on 4 vCPUs (AMD EPYC).", "The learned potential PET-OMat, screening and relaxations of candidate slabs, 3 runs (at most 112 atoms): from 51 s (1 face) to 4.6 min (16 faces) on 16 vCPUs (AMD EPYC), summing to 6.5 min.", "r²SCAN relaxation in a fixed cell, 4 runs (cell with vacuum): from 32 s (24 atoms, 45 k-points, 5 steps) to 2.2 min (60 atoms, 16 k-points, 4 steps) on 16 vCPUs, summing to 4.5 min.", "r²SCAN single point, 8 runs: from 34 s (12 atoms, 936 k-points) to 3.8 min (60 atoms, 36 k-points, cell with vacuum) on 16 vCPUs, summing to 16 min.", "Together these used 7.2 vCPU-hours.", "These runs were for 4 cuts of its faces together."]}}